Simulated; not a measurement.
{"formula": "InSnSb", "space_group": "R3m", "property": "Mössbauer parameters", "of": {"nucleus": "121Sb"}, "method": {"name": "r²SCAN+rVV10", "program": "dft", "known_error": "In our tests its isomer shifts missed 16 measured ones by 0.5 mm/s on average, and its quadrupole couplings missed 83 measured ones of various elements, three of them Sb's, by 10% in the median."}, "notes": ["The parameters are for atoms at rest. Velocities are for the γ ray of 37.13 keV. The coupling is eQVzz, for the ground level's tabulated quadrupole moment Q of −543 mb (Stone, IAEA, INDC(NDS)-0833, 2021). A site's number counts its element's sites in the structure's order.", "The isomer shift is against InSb, from the density at the nucleus by a straight line that is fitted to the measured shifts of 16 sites. In our tests that line put InSb itself at +0.47 mm/s, and not at zero. How well it ranks similar crystals hasn't been tested.", "Spin–orbit coupling is left out, which can move the gradients at and beside In, Sn and Sb. In our tests it moved some heavy elements' by next to nothing, and Bi's in Bi₂Se₃ by over half."], "structure": {"cell": {"a": 4.25, "c": 33.469}, "sites": [["In", "3a", 0, 0, 0], ["In", "3a", 0, 0, 0.1647], ["Sn", "3a", 0, 0, 0.2722], ["Sn", "3a", 0, 0, 0.7728], ["Sb", "3a", 0, 0, 0.3897], ["Sb", "3a", 0, 0, 0.5542]], "relaxed_in": "r²SCAN+rVV10", "starting_structure": "a calculated one from the Alexandria database"}, "values": {"sites": {"Sb1": {"isomer_shift_mm_per_s": -0.86, "quadrupole_coupling_mm_per_s": -1.67, "Vzz_1e21_V_per_m2": 3.82, "asymmetry": 0, "Vzz_axis": "along c"}, "Sb2": {"isomer_shift_mm_per_s": -1.03, "quadrupole_coupling_mm_per_s": -0.01, "Vzz_1e21_V_per_m2": 0.028, "asymmetry": 0, "Vzz_axis": "along c"}}, "mean_isomer_shift_mm_per_s": -0.95}, "ground_state": {"method": "r²SCAN+rVV10", "program": "dft", "energy_above_hull_meV_per_atom": 132, "magnetic_order": "none"}, "notes_on_the_results": {"notes": ["By Löwdin's projections, Sb1's valence shell holds 1.59 s and 3.37 p electrons, of which the p orbital along the axis of Vzz holds 1.10 electrons, and the two across it 1.14 each on average; Sb2's valence shell holds 1.61 s and 3.36 p electrons, of which the p orbital along the axis of Vzz holds 1.12 electrons, and the two across it 1.12 each on average. These counts move charge from anions to cations, so they compare only between sites with like neighbours, and to about 0.03 electron. In our tests an imbalance of under 0.2 electron followed the gradient poorly. In a few test crystals an s electron was worth about −19 mm/s of shift, and a p electron +1."]}, "run_times": {"this_property": ["r²SCAN+rVV10 single point with electric field gradients, 2 runs (6 atoms): 11 s (1,250 k-points) and 19 s (2,700 k-points) on 16 vCPUs (AMD EPYC).", "r²SCAN+rVV10 single point (6 atoms, 675 k-points): 29 s on 4 vCPUs (AMD EPYC).", "Together these used 9.9 vCPU-minutes."]}}